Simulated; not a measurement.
{"formula": "C12H17N3O2S", "space_group": "Pc", "property": "band gap", "method": {"name": "HSE06, without phonons or spin–orbit coupling, but for the values that name the coupling", "program": "dft", "known_error": "In our tests on crystals of molecules or rare-gas atoms, HSE06's gap was 2 to 4.6 eV narrower than our G₀W₀'s and 3.8 narrower than one measured band gap, though 0.3 above one edge of absorption."}, "notes": ["Coordinates of k are in the reciprocal axes of the conventional cell."], "structure": {"cell": {"a": 8.549, "b": 7.968, "c": 9.889, "beta": 103.14}, "sites": [["C", "2a", 0, -0.0022, 0], ["C", "2a", 0.0438, 0.3131, 0.4863], ["C", "2a", 0.0483, 0.1631, 0.9849], ["C", "2a", 0.0884, 0.1365, 0.4651], ["C", "2a", 0.1268, 0.3977, 0.6169], ["C", "2a", 0.1848, 0.192, 0.9352], ["C", "2a", 0.2221, 0.1033, 0.409], ["C", "2a", 0.2716, 0.0609, 0.8949], ["C", "2a", 0.4152, 0.2147, 0.2941], ["C", "2a", 0.5853, 0.1827, 0.6768], ["C", "2a", 0.6244, 0.3395, 0.6046], ["C", "2a", 0.7509, 0.3891, 0.1822], ["H", "2a", 0.0949, 0.5299, 0.618], ["H", "2a", 0.0936, 0.3348, 0.7045], ["H", "2a", 0.2571, 0.385, 0.632], ["H", "2a", 0.2255, 0.32, 0.9278], ["H", "2a", 0.3765, 0.0865, 0.8549], ["H", "2a", 0.3645, 0.1471, 0.1981], ["H", "2a", 0.4531, 0.3393, 0.2699], ["H", "2a", 0.5188, 0.1461, 0.3543], ["H", "2a", 0.5153, 0.4064, 0.5541], ["H", "2a", 0.5197, 0.093, 0.6015], ["H", "2a", 0.5119, 0.2145, 0.75], ["H", "2a", 0.6891, 0.308, 0.5245], ["H", "2a", 0.6948, 0.1211, 0.7338], ["H", "2a", 0.783, 0.4031, 0.7981], ["H", "2a", 0.8034, 0.0635, 0.0504], ["H", "2a", 0.8847, 0.1864, 0.2702], ["H", "2a", 0.9778, 0.2657, 0.0113], ["O", "2a", 0.296, 0.241, 0.3724], ["O", "2a", 0.8685, 0.0397, 0.5487], ["N", "2a", 0.7236, 0.4506, 0.7053], ["N", "2a", 0.86, 0.3094, 0.2828], ["N", "2a", 0.9367, 0.3945, 0.3988], ["S", "2a", 0.6564, 0.2828, 0.0384]], "relaxed_in": "r²SCAN+rVV10", "starting_structure": "a measured one from the Crystallography Open Database"}, "values": {"band_gap_eV": 4.46, "gap_type": "direct", "valence_top_at": "zone-boundary point k = (0.5, 0.5, 0)", "conduction_bottom_at": "zone-boundary point k = (0.5, 0.5, 0)", "least_direct_gap_eV": 4.46, "band_gap_with_spin_orbit_eV": 4.46}, "ground_state": {"method": "r²SCAN+rVV10", "program": "dft", "energy_above_hull_meV_per_atom": 205, "band_gap_eV": 3.61, "magnetic_order": "none"}, "notes_on_the_results": {"notes": ["Spin–orbit coupling doesn't change the gap in r²SCAN on this structure, and so is taken not to change HSE06's.", "The remaining notes are on the crystal's structure and ground state.", "Its volume ends 6% smaller than in the measured structure from which it began. The calculation leaves out thermal and zero-point expansion."]}, "run_times": {"this_property": ["HSE06 single point with band energies (70 atoms, 12 k-points, bands at 7 k-points): 53 s on 32 vCPUs (Intel Xeon).", "r²SCAN single point, 2 runs (70 atoms): 12 s (18 k-points) and 45 s (60 k-points) on 16 vCPUs (Intel Xeon).", "r²SCAN single point with band energies, 3 runs (70 atoms, 18 k-points): from 11 s (bands at 11 k-points) to 30 s (bands at 70 k-points) on 16 vCPUs (AMD EPYC), summing to 60 s.", "r²SCAN+SOC single point with band energies (70 atoms, 18 k-points, with a search for the band edges over many further k-points): 96 s on 16 vCPUs (AMD EPYC).", "Together these used 85 vCPU-minutes.", "Of these, the runs added for a study of the band edges with spin–orbit coupling (methods run: r²SCAN, r²SCAN+SOC) used 57 vCPU-minutes.", "A calculation may also rest on runs that weren't added for it."]}}